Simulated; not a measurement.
{"material": "amorphous CaO on Si₃Ge", "family": "amorphous insulators on silicon, germanium and other cubic channels", "design": {"channel": "Si3Ge", "host": "Ca", "guest": null, "share": 0.1, "nitrogen": 0}, "what": "one periodic stack of amorphous CaO and Si₃Ge(001), with two interfaces", "formula": "Ca63Ge24O79Si64", "method": "A stack is periodic, with two abrupt interfaces on Si₃Ge(001), and has no native oxide, interlayer, hydrogen or fixed charge. The insulator has just enough extra anions to take the electrons of the faces' cut bonds. The channel is an unstrained, ordered cell of eight atoms, and not a random alloy. The insulator was melted and quenched between the faces by the learned potential PET-MAD, with every mass set to 25 u, under restraints that keep the channel whole, its back bonds free of anions, the anions apart and the film unpolarised. Then r²SCAN relaxed it for up to about eight steps at one k-point, with the channel's inner planes held, and lined up the two sides by the potentials at their atoms. The insulator's edges are medians over 6 cells of the glass alone, which PET-MAD quenched and r²SCAN relaxed. They are from PBE0 with 1/ε∞ of exact exchange, in one snapshot of PET-MAD's zero-point and 300 K vibrations. The channel's edges are HSE06's at r²SCAN's lattice, with the valence edge raised as spin–orbit coupling raises r²SCAN's. The code is our DFT code, but for the channel's lattice and spin–orbit shift and the glass's ε∞, which are VASP's.", "check_against_measurements": {"summary": "This method failed its check, against internal photoemission from one group on 12 channels and photoemission from seven groups on silicon. Between channels, a change in the insulator's conduction edge over the channel's valence edge was 0.68 eV off (root mean square), where 0.5 was allowed and predicting no change gives 0.70. A change of insulator was 0.69 eV off for electrons, against 0.64, and 0.87 for holes, against 0.92. Without silica, both were about twice as far off as predicting no change. Against internal photoemission, the conduction edges of insulators other than silica lay 0.5 eV too low on silicon, on average, and 0.5 eV too high on germanium. Barriers for holes were 0.7 eV too high on average, and Al₂O₃'s and HfO₂'s on silicon 0.9 to 2.3 eV too high. Nine of the alloy channels weren't compared, SiGe among them. The channel's gap, which the barrier for electrons subtracts, is unchecked, as are the density, the permittivity and the bonds.", "properties": {}}, "caveats": ["The potential feels no long-range field, and it sets where the ions near the interface end up, and so the interface's dipole. Melting eight pairs again in r²SCAN moved their mean barriers by up to 0.7 eV, and the standard errors leave that out.", "A stack has a gap if r²SCAN gives it over 0.3 eV at its one k-point. The others are averaged in, and the mean is unsound if they are the majority.", "By our own rule, a cell is partly crystallised if its cations' strongest Bragg peak is over half a perfect crystal's. Glassy ones have 0.15 to 0.4 of it, and some lie between.", "The hybrid's gaps of these glasses can miss those of real films by about 2 eV either way. Silica's is 9.9 eV against a measured 8.9 (Afanas'ev and Stesmans, 2000)."], "this_stack": {"electron_barrier_ev": 1.563, "hole_barrier_ev": 2.29, "r2scan_gap_at_one_k_point_ev": 0.064}, "mean_of_all_stacks": {"electron_barrier_ev": 1.379, "hole_barrier_ev": 2.473, "percent_with_a_gap": 90.0}, "partly_crystallised": false, "strongest_bragg_peak_of_the_cations": 0.228, "mean_atom_of_the_channel_faces": {"bonds_to_insulator_anions": 2.0, "bonds_to_insulator_cations": 0.0, "bonds_along_the_face": 0.0, "share_with_under_four_bonds": 0.062}, "largest_force_left_ev_angstrom": 0.422, "quench_ps": 14.1, "structure_from_learned_potential": {"lattice_angstrom": [[10.99, 0.0, 0.0], [0.0, 10.99, 0.0], [0.0, 0.0, 34.527]], "sites_fractional": [["Si", 0.9789, 0.9814, 0.3983], ["Si", 0.2717, 0.2822, 0.3983], ["Si", 0.0184, 0.5235, 0.4036], ["Si", 0.2162, 0.7378, 0.405], ["Si", 0.5211, 0.0126, 0.4003], ["Si", 0.7233, 0.2207, 0.4021], ["Si", 0.4848, 0.4799, 0.404], ["Si", 0.7712, 0.7811, 0.3945], ["Ge", 0.1221, 0.3826, 0.3602], ["Si", 0.3796, 0.1302, 0.3615], ["Ge", 0.1194, 0.8707, 0.3592], ["Si", 0.3753, 0.6313, 0.3654], ["Ge", 0.6201, 0.369, 0.3621], ["Si", 0.8733, 0.1286, 0.3603], ["Ge", 0.6241, 0.8804, 0.3564], ["Si", 0.8812, 0.6294, 0.3607], ["Si", 0.9997, 0.2511, 0.3198], ["Ge", 0.2525, 0.0024, 0.3203], ["Si", 0.9989, 0.7474, 0.3177], ["Ge", 0.2538, 0.5078, 0.3199], ["Si", 0.4994, 0.2493, 0.3187], ["Ge", 0.7536, 0.0052, 0.3171], ["Si", 0.4964, 0.7478, 0.3201], ["Ge", 0.7507, 0.4999, 0.3212], ["Si", 0.1236, 0.1264, 0.2785], ["Si", 0.3764, 0.3736, 0.2785], ["Si", 0.1236, 0.6264, 0.2785], ["Si", 0.3764, 0.8736, 0.2785], ["Si", 0.6236, 0.1264, 0.2785], ["Si", 0.8764, 0.3736, 0.2785], ["Si", 0.6236, 0.6264, 0.2785], ["Si", 0.8764, 0.8736, 0.2785], ["Si", 0.9986, 0.0014, 0.2396], ["Si", 0.2514, 0.2486, 0.2396], ["Si", 0.9986, 0.5014, 0.2396], ["Si", 0.2514, 0.7486, 0.2396], ["Si", 0.4986, 0.0014, 0.2396], ["Si", 0.7514, 0.2486, 0.2396], ["Si", 0.4986, 0.5014, 0.2396], ["Si", 0.7514, 0.7486, 0.2396], ["Ge", 0.1236, 0.3736, 0.1998], ["Si", 0.3764, 0.1264, 0.1998], ["Ge", 0.1236, 0.8736, 0.1998], ["Si", 0.3764, 0.6264, 0.1998], ["Ge", 0.6236, 0.3736, 0.1998], ["Si", 0.8764, 0.1264, 0.1998], ["Ge", 0.6236, 0.8736, 0.1998], ["Si", 0.8764, 0.6264, 0.1998], ["Si", 0.9986, 0.2486, 0.1591], ["Ge", 0.2514, 0.0014, 0.1591], ["Si", 0.9986, 0.7486, 0.1591], ["Ge", 0.2514, 0.5014, 0.1591], ["Si", 0.4986, 0.2486, 0.1591], ["Ge", 0.7514, 0.0014, 0.1591], ["Si", 0.4986, 0.7486, 0.1591], ["Ge", 0.7514, 0.5014, 0.1591], ["Si", 0.1236, 0.1264, 0.1194], ["Si", 0.3764, 0.3736, 0.1194], ["Si", 0.1236, 0.6264, 0.1194], ["Si", 0.3764, 0.8736, 0.1194], ["Si", 0.6236, 0.1264, 0.1194], ["Si", 0.8764, 0.3736, 0.1194], ["Si", 0.6236, 0.6264, 0.1194], ["Si", 0.8764, 0.8736, 0.1194], ["Si", 0.9959, 0.0023, 0.0831], ["Si", 0.2533, 0.2499, 0.079], ["Si", 0.004, 0.4971, 0.079], ["Si", 0.2558, 0.7435, 0.0808], ["Si", 0.5004, 0.003, 0.0774], ["Si", 0.75, 0.2515, 0.0798], ["Si", 0.5049, 0.4952, 0.0794], ["Si", 0.7468, 0.7529, 0.0809], ["Ge", 0.1192, 0.3602, 0.0365], ["Si", 0.3887, 0.1423, 0.0369], ["Ge", 0.1169, 0.8682, 0.0472], ["Si", 0.3847, 0.6249, 0.0396], ["Ge", 0.6125, 0.3559, 0.0369], ["Si", 0.8726, 0.1191, 0.0424], ["Ge", 0.6239, 0.872, 0.0368], ["Si", 0.8783, 0.6322, 0.0441], ["Si", 0.0105, 0.2042, 0.9969], ["Ge", 0.2346, 0.0096, 0.011], ["Si", 0.9794, 0.7725, 0.0039], ["Ge", 0.2726, 0.4781, 0.9997], ["Si", 0.437, 0.2521, 0.9752], ["Ge", 0.761, 0.9952, 0.9962], ["Si", 0.5258, 0.7199, 0.9951], ["Ge", 0.7431, 0.5139, 0.0051], ["Ca", 0.1334, 0.3536, 0.7242], ["Ca", 0.4574, 0.7273, 0.4586], ["O", 0.0403, 0.5308, 0.7861], ["O", 0.8721, 0.8829, 0.4135], ["Ca", 0.963, 0.1046, 0.7842], ["O", 0.1398, 0.6644, 0.5548], ["Ca", 0.0003, 0.5255, 0.9285], ["Ca", 0.4073, 0.9432, 0.6267], ["Ca", 0.7951, 0.5868, 0.469], ["O", 0.7563, 0.456, 0.5168], ["O", 0.7703, 0.1478, 0.8835], ["O", 0.2577, 0.2987, 0.6765], ["O", 0.6253, 0.1119, 0.4149], ["O", 0.9185, 0.4911, 0.5975], ["Ca", 0.3184, 0.2039, 0.8178], ["Ca", 0.1542, 0.7846, 0.6667], ["Ca", 0.9319, 0.3661, 0.5365], ["O", 0.1185, 0.1063, 0.9888], ["O", 0.327, 0.2038, 0.9484], ["Ca", 0.5891, 0.8145, 0.5609], ["Ca", 0.6321, 0.6481, 0.7347], ["O", 0.3745, 0.3799, 0.4166], ["O", 0.5765, 0.8432, 0.7419], ["O", 0.2318, 0.834, 0.7288], ["Ca", 0.8719, 0.0653, 0.5528], ["Ca", 0.2239, 0.3493, 0.9146], ["Ca", 0.2694, 0.033, 0.9194], ["Ca", 0.4961, 0.4359, 0.9021], ["Ca", 0.137, 0.1458, 0.6491], ["O", 0.6906, 0.4334, 0.8861], ["O", 0.1984, 0.962, 0.6338], ["Ca", 0.6208, 0.6084, 0.8208], ["Ca", 0.4394, 0.2143, 0.6682], ["O", 0.5618, 0.2599, 0.7173], ["Ca", 0.2536, 0.7326, 0.9525], ["Ca", 0.4542, 0.338, 0.5864], ["O", 0.4409, 0.6256, 0.783], ["O", 0.4436, 0.9936, 0.8919], ["O", 0.3872, 0.0453, 0.7812], ["O", 0.2358, 0.8055, 0.4469], ["Ca", 0.9307, 0.8454, 0.9204], ["O", 0.3551, 0.5748, 0.5025], ["O", 0.8307, 0.0919, 0.6468], ["Ca", 0.5523, 0.5271, 0.5118], ["O", 0.5075, 0.3127, 0.5238], ["O", 0.0635, 0.2453, 0.5961], ["Ca", 0.4649, 0.4158, 0.7545], ["O", 0.9278, 0.9061, 0.8192], ["O", 0.1255, 0.6225, 0.418], ["O", 0.1315, 0.5763, 0.6943], ["Ca", 0.6606, 0.4051, 0.6857], ["Ca", 0.7589, 0.9544, 0.8539], ["Ca", 0.7139, 0.4538, 0.5823], ["Ca", 0.125, 0.9263, 0.838], ["O", 0.6367, 0.6254, 0.9835], ["Ca", 0.7641, 0.304, 0.9321], ["Ca", 0.2514, 0.039, 0.7314], ["O", 0.617, 0.3343, 0.6283], ["Ca", 0.1356, 0.4424, 0.5857], ["Ca", 0.0848, 0.3637, 0.8212], ["O", 0.7841, 0.2483, 0.5706], ["Ca", 0.9894, 0.2432, 0.4484], ["O", 0.2068, 0.2322, 0.437], ["Ca", 0.3134, 0.5175, 0.6659], ["O", 0.0467, 0.3669, 0.8875], ["O", 0.0452, 0.0251, 0.438], ["O", 0.7424, 0.6548, 0.6781], ["O", 0.1242, 0.14, 0.831], ["Ca", 0.6602, 0.126, 0.6089], ["O", 0.9377, 0.1904, 0.5068], ["Ca", 0.8544, 0.1674, 0.7075], ["O", 0.9046, 0.2932, 0.8001], ["Ca", 0.3269, 0.5674, 0.8338], ["O", 0.2125, 0.5239, 0.9533], ["O", 0.8837, 0.8751, 0.9877], ["O", 0.4892, 0.6149, 0.874], ["O", 0.8888, 0.7458, 0.5024], ["Ca", 0.2687, 0.0305, 0.449], ["O", 0.8184, 0.4885, 0.9602], ["O", 0.9687, 0.4719, 0.4445], ["O", 0.7012, 0.7341, 0.432], ["O", 0.7909, 0.6574, 0.7818], ["Ca", 0.442, 0.8441, 0.7941], ["O", 0.4185, 0.0232, 0.6911], ["O", 0.7167, 0.8602, 0.9093], ["Ca", 0.9644, 0.6816, 0.8245], ["O", 0.5985, 0.7326, 0.5025], ["Ca", 0.7579, 0.8589, 0.7753], ["O", 0.3883, 0.8714, 0.5632], ["Ca", 0.3287, 0.3279, 0.4898], ["O", 0.8719, 0.3775, 0.6929], ["Ca", 0.1606, 0.5733, 0.4952], ["Ca", 0.4159, 0.8188, 0.7035], ["Ca", 0.4549, 0.0629, 0.5387], ["Ca", 0.7237, 0.8705, 0.4822], ["Ca", 0.8884, 0.288, 0.6261], ["Ca", 0.5615, 0.0663, 0.7407], ["Ca", 0.7995, 0.8623, 0.654], ["O", 0.3422, 0.3723, 0.865], ["Ca", 0.9308, 0.5765, 0.6637], ["Ca", 0.1265, 0.1617, 0.5369], ["O", 0.4073, 0.4002, 0.9797], ["O", 0.5658, 0.2408, 0.9523], ["Ca", 0.6114, 0.0534, 0.9224], ["O", 0.5663, 0.5984, 0.5783], ["O", 0.6509, 0.4338, 0.7866], ["O", 0.5004, 0.5378, 0.6973], ["O", 0.6177, 0.8334, 0.8277], ["Ca", 0.1847, 0.6534, 0.7578], ["O", 0.6744, 0.009, 0.5343], ["O", 0.6219, 0.8671, 0.6239], ["Ca", 0.522, 0.8098, 0.8891], ["O", 0.9534, 0.2451, 0.9566], ["Ca", 0.8571, 0.4638, 0.7636], ["O", 0.4598, 0.7483, 0.955], ["O", 0.061, 0.1469, 0.7228], ["O", 0.4641, 0.9455, 0.4377], ["O", 0.7803, 0.2678, 0.4417], ["O", 0.1418, 0.3823, 0.5213], ["O", 0.4542, 0.1349, 0.6018], ["Ca", 0.9457, 0.6889, 0.5692], ["Ca", 0.3531, 0.6467, 0.5684], ["O", 0.0477, 0.9633, 0.5397], ["O", 0.1947, 0.7336, 0.8248], ["Ca", 0.0373, 0.8653, 0.4846], ["Ca", 0.5644, 0.6643, 0.641], ["O", 0.3597, 0.7302, 0.6469], ["O", 0.2796, 0.92, 0.9719], ["O", 0.5458, 0.5298, 0.4428], ["O", 0.3197, 0.4755, 0.603], ["Ca", 0.7287, 0.6239, 0.9133], ["Ca", 0.989, 0.1629, 0.8866], ["Ca", 0.7339, 0.311, 0.8336], ["O", 0.7775, 0.0533, 0.755], ["Ca", 0.6991, 0.2516, 0.5057], ["O", 0.0778, 0.973, 0.8995], ["O", 0.2682, 0.3588, 0.7769], ["O", 0.2974, 0.122, 0.5049], ["Ca", 0.1802, 0.8706, 0.5763], ["O", 0.9136, 0.6624, 0.8899], ["O", 0.0451, 0.7182, 0.9658], ["O", 0.9672, 0.7616, 0.631]]}, "structure_after_r2scan": {"lattice_angstrom": [[10.99, 0.0, 0.0], [0.0, 10.99, 0.0], [0.0, 0.0, 34.527]], "sites_fractional": [["Si", 0.9785, 0.9782, 0.3974], ["Si", 0.2703, 0.2751, 0.3976], ["Si", 0.0237, 0.5166, 0.4002], ["Si", 0.2163, 0.7356, 0.4015], ["Si", 0.5226, 0.0147, 0.4009], ["Si", 0.7223, 0.2261, 0.4007], ["Si", 0.4784, 0.4782, 0.4026], ["Si", 0.7762, 0.7705, 0.3967], ["Ge", 0.1249, 0.3752, 0.3582], ["Si", 0.381, 0.1269, 0.3607], ["Ge", 0.1185, 0.8718, 0.3574], ["Si", 0.3753, 0.6301, 0.3639], ["Ge", 0.6177, 0.3716, 0.361], ["Si", 0.871, 0.127, 0.3604], ["Ge", 0.6269, 0.8749, 0.3593], ["Si", 0.8817, 0.6243, 0.3596], ["Si", 0.9971, 0.2478, 0.3193], ["Ge", 0.253, 0.0027, 0.3195], ["Si", 0.9977, 0.7458, 0.3173], ["Ge", 0.254, 0.5066, 0.3192], ["Si", 0.4989, 0.2487, 0.3183], ["Ge", 0.7508, 0.0017, 0.3178], ["Si", 0.4984, 0.749, 0.3201], ["Ge", 0.7496, 0.4989, 0.3201], ["Si", 0.1236, 0.1264, 0.2785], ["Si", 0.3764, 0.3736, 0.2785], ["Si", 0.1236, 0.6264, 0.2785], ["Si", 0.3764, 0.8736, 0.2785], ["Si", 0.6236, 0.1264, 0.2785], ["Si", 0.8764, 0.3736, 0.2785], ["Si", 0.6236, 0.6264, 0.2785], ["Si", 0.8764, 0.8736, 0.2785], ["Si", 0.9986, 0.0014, 0.2396], ["Si", 0.2514, 0.2486, 0.2396], ["Si", 0.9986, 0.5014, 0.2396], ["Si", 0.2514, 0.7486, 0.2396], ["Si", 0.4986, 0.0014, 0.2396], ["Si", 0.7514, 0.2486, 0.2396], ["Si", 0.4986, 0.5014, 0.2396], ["Si", 0.7514, 0.7486, 0.2396], ["Ge", 0.1236, 0.3736, 0.1998], ["Si", 0.3764, 0.1264, 0.1998], ["Ge", 0.1236, 0.8736, 0.1998], ["Si", 0.3764, 0.6264, 0.1998], ["Ge", 0.6236, 0.3736, 0.1998], ["Si", 0.8764, 0.1264, 0.1998], ["Ge", 0.6236, 0.8736, 0.1998], ["Si", 0.8764, 0.6264, 0.1998], ["Si", 0.9986, 0.2486, 0.1591], ["Ge", 0.2514, 0.0014, 0.1591], ["Si", 0.9986, 0.7486, 0.1591], ["Ge", 0.2514, 0.5014, 0.1591], ["Si", 0.4986, 0.2486, 0.1591], ["Ge", 0.7514, 0.0014, 0.1591], ["Si", 0.4986, 0.7486, 0.1591], ["Ge", 0.7514, 0.5014, 0.1591], ["Si", 0.1236, 0.1264, 0.1194], ["Si", 0.3764, 0.3736, 0.1194], ["Si", 0.1236, 0.6264, 0.1194], ["Si", 0.3764, 0.8736, 0.1194], ["Si", 0.6236, 0.1264, 0.1194], ["Si", 0.8764, 0.3736, 0.1194], ["Si", 0.6236, 0.6264, 0.1194], ["Si", 0.8764, 0.8736, 0.1194], ["Si", 0.9956, 0.0028, 0.0828], ["Si", 0.2518, 0.2517, 0.0781], ["Si", 0.0023, 0.4974, 0.0783], ["Si", 0.2521, 0.7475, 0.0803], ["Si", 0.4987, 0.0041, 0.0772], ["Si", 0.7526, 0.2456, 0.0795], ["Si", 0.4966, 0.5009, 0.0794], ["Si", 0.7461, 0.7516, 0.0802], ["Ge", 0.1163, 0.3626, 0.0349], ["Si", 0.388, 0.144, 0.0358], ["Ge", 0.1157, 0.8721, 0.045], ["Si", 0.3788, 0.6303, 0.0385], ["Ge", 0.6243, 0.3727, 0.0401], ["Si", 0.8744, 0.1181, 0.0412], ["Ge", 0.6232, 0.8746, 0.0373], ["Si", 0.8772, 0.6308, 0.0423], ["Si", 0.0064, 0.2093, 0.9954], ["Ge", 0.2304, 0.0167, 0.0084], ["Si", 0.9762, 0.7737, 0.0019], ["Ge", 0.2701, 0.4816, 0.9987], ["Si", 0.4367, 0.2599, 0.9729], ["Ge", 0.7603, 0.9961, 0.9963], ["Si", 0.519, 0.7286, 0.995], ["Ge", 0.7389, 0.521, 0.0004], ["Ca", 0.0855, 0.3113, 0.7169], ["Ca", 0.429, 0.7073, 0.4657], ["O", 0.0233, 0.5453, 0.7909], ["O", 0.879, 0.8734, 0.4132], ["Ca", 0.9468, 0.0918, 0.7879], ["O", 0.1321, 0.6473, 0.5581], ["Ca", 0.9829, 0.5342, 0.9271], ["Ca", 0.3807, 0.9147, 0.6254], ["Ca", 0.8, 0.5454, 0.4663], ["O", 0.751, 0.4328, 0.5174], ["O", 0.772, 0.14, 0.879], ["O", 0.1845, 0.2606, 0.6624], ["O", 0.6246, 0.1182, 0.4142], ["O", 0.9106, 0.4512, 0.5999], ["Ca", 0.2865, 0.1979, 0.8108], ["Ca", 0.1281, 0.7447, 0.6622], ["Ca", 0.9215, 0.3318, 0.5424], ["O", 0.1166, 0.1144, 0.9853], ["O", 0.3262, 0.222, 0.9445], ["Ca", 0.5684, 0.7835, 0.5649], ["Ca", 0.6037, 0.6224, 0.7377], ["O", 0.3713, 0.3756, 0.4136], ["O", 0.5529, 0.8262, 0.7384], ["O", 0.212, 0.7848, 0.7251], ["Ca", 0.8635, 0.0444, 0.5543], ["Ca", 0.2091, 0.3573, 0.9116], ["Ca", 0.2703, 0.0429, 0.9171], ["Ca", 0.4929, 0.4048, 0.8951], ["Ca", 0.0672, 0.0832, 0.6473], ["O", 0.6731, 0.4067, 0.8672], ["O", 0.1688, 0.9219, 0.6304], ["Ca", 0.6136, 0.5722, 0.8221], ["Ca", 0.3784, 0.1822, 0.6659], ["O", 0.4977, 0.2369, 0.7157], ["Ca", 0.2488, 0.7379, 0.9538], ["Ca", 0.4633, 0.3133, 0.5872], ["O", 0.4291, 0.5978, 0.7852], ["O", 0.4471, 0.0083, 0.8915], ["O", 0.3428, 0.024, 0.7794], ["O", 0.2362, 0.7993, 0.4438], ["Ca", 0.9182, 0.8499, 0.9181], ["O", 0.3372, 0.5449, 0.5033], ["O", 0.81, 0.0594, 0.6525], ["Ca", 0.5432, 0.5046, 0.5117], ["O", 0.5016, 0.2906, 0.5232], ["O", 0.0146, 0.1823, 0.5912], ["Ca", 0.4307, 0.4027, 0.7541], ["O", 0.9172, 0.8972, 0.8197], ["O", 0.1244, 0.6217, 0.4129], ["O", 0.1003, 0.5357, 0.6924], ["Ca", 0.6324, 0.3747, 0.6929], ["Ca", 0.7358, 0.9554, 0.8497], ["Ca", 0.7059, 0.4292, 0.5823], ["Ca", 0.1228, 0.9239, 0.8393], ["O", 0.6314, 0.6351, 0.9833], ["Ca", 0.7652, 0.3106, 0.9195], ["Ca", 0.2118, 0.989, 0.7303], ["O", 0.6245, 0.3135, 0.6316], ["Ca", 0.1281, 0.357, 0.5991], ["Ca", 0.0638, 0.3666, 0.8198], ["O", 0.7566, 0.2187, 0.5702], ["Ca", 0.984, 0.2363, 0.4489], ["O", 0.2068, 0.2264, 0.4368], ["Ca", 0.2862, 0.4887, 0.6657], ["O", 0.0275, 0.3712, 0.8864], ["O", 0.0459, 0.021, 0.4369], ["O", 0.7173, 0.6104, 0.681], ["O", 0.1029, 0.1398, 0.831], ["Ca", 0.6433, 0.09, 0.6111], ["O", 0.9152, 0.1703, 0.5042], ["Ca", 0.8242, 0.1416, 0.7139], ["O", 0.8982, 0.2921, 0.7896], ["Ca", 0.3254, 0.5772, 0.8401], ["O", 0.2134, 0.5257, 0.9516], ["O", 0.8782, 0.8732, 0.9852], ["O", 0.4985, 0.6025, 0.8784], ["O", 0.9, 0.6959, 0.5019], ["Ca", 0.2639, 0.0218, 0.4483], ["O", 0.7935, 0.4915, 0.9531], ["O", 0.982, 0.4595, 0.4414], ["O", 0.7206, 0.7131, 0.4349], ["O", 0.7664, 0.6508, 0.7826], ["Ca", 0.41, 0.8208, 0.7937], ["O", 0.3764, 0.9924, 0.6896], ["O", 0.6991, 0.8619, 0.9062], ["Ca", 0.9228, 0.6852, 0.8246], ["O", 0.5807, 0.7087, 0.5054], ["Ca", 0.7207, 0.8504, 0.7748], ["O", 0.3752, 0.8518, 0.5614], ["Ca", 0.3171, 0.3108, 0.4935], ["O", 0.8574, 0.3422, 0.694], ["Ca", 0.1373, 0.5426, 0.502], ["Ca", 0.3967, 0.7856, 0.6993], ["Ca", 0.4474, 0.0389, 0.5383], ["Ca", 0.7279, 0.8245, 0.4907], ["Ca", 0.8489, 0.2577, 0.6293], ["Ca", 0.513, 0.0472, 0.7403], ["Ca", 0.7667, 0.8176, 0.6576], ["O", 0.3224, 0.3702, 0.8588], ["Ca", 0.9055, 0.5377, 0.6629], ["Ca", 0.1083, 0.1299, 0.5323], ["O", 0.4117, 0.4041, 0.9839], ["O", 0.5648, 0.2534, 0.9489], ["Ca", 0.612, 0.0525, 0.9229], ["O", 0.5479, 0.5607, 0.579], ["O", 0.6417, 0.4207, 0.7705], ["O", 0.4641, 0.5184, 0.6983], ["O", 0.5928, 0.8254, 0.8255], ["Ca", 0.1729, 0.5993, 0.7523], ["O", 0.6694, 0.9621, 0.5417], ["O", 0.5852, 0.8248, 0.6299], ["Ca", 0.4942, 0.8153, 0.8842], ["O", 0.9433, 0.2499, 0.9556], ["Ca", 0.8485, 0.469, 0.7592], ["O", 0.4567, 0.7591, 0.9543], ["O", 0.0269, 0.1, 0.7238], ["O", 0.4615, 0.9519, 0.4381], ["O", 0.7777, 0.2829, 0.4395], ["O", 0.1273, 0.3496, 0.5267], ["O", 0.4414, 0.1099, 0.6026], ["Ca", 0.9384, 0.6512, 0.5706], ["Ca", 0.3309, 0.6065, 0.5735], ["O", 0.0317, 0.9364, 0.5327], ["O", 0.2528, 0.7654, 0.8354], ["Ca", 0.0256, 0.8382, 0.4785], ["Ca", 0.5408, 0.619, 0.6425], ["O", 0.3298, 0.6887, 0.6424], ["O", 0.2774, 0.9299, 0.969], ["O", 0.5345, 0.5272, 0.4422], ["O", 0.3117, 0.428, 0.6051], ["Ca", 0.6952, 0.6464, 0.913], ["Ca", 0.9832, 0.1572, 0.8883], ["Ca", 0.7166, 0.2755, 0.8169], ["O", 0.7338, 0.0615, 0.769], ["Ca", 0.6956, 0.235, 0.5039], ["O", 0.0751, 0.9731, 0.8994], ["O", 0.2263, 0.3506, 0.7673], ["O", 0.2884, 0.1026, 0.5053], ["Ca", 0.1687, 0.848, 0.5698], ["O", 0.8879, 0.6659, 0.8896], ["O", 0.0384, 0.7184, 0.9631], ["O", 0.9325, 0.7247, 0.6324]]}, "definitions": "The barrier for holes is the channel's valence edge less the insulator's, and that for electrons is the insulator's conduction edge less the channel's. By our own rule, the glass's valence edge passes over one filled level for every 20 anions, which in oxides usually puts it 0.2 to 0.7 eV under the highest, and with nitrogen can put it further. Its conduction edge passes over up to as many empty levels that are spread over fewer than ten atoms.", "run_times": ["r²SCAN and HSE06 on the channel's crystal in our DFT code (8 atoms): 120 s on 16 vCPUs (Intel Xeon).", "melt, quench and vibrations of the glass with PET-MAD, 6 runs (112 atoms): 1,870 to 2,284 s each on 4 vCPUs (AMD EPYC).", "r²SCAN relaxation of the glass in our DFT code, 6 runs (112 atoms): 133 to 741 s each on 16 vCPUs (AMD EPYC).", "levels of the glass in our DFT code, once with HSE06 and twice with dielectric-dependent PBE0, 6 runs (112 atoms): 326 to 710 s each on 16 vCPUs (AMD EPYC, Intel Xeon).", "melt and quench of the insulator on the channel with PET-MAD, 10 runs (230 atoms): 826 to 1,241 s each on 16 vCPUs (AMD EPYC, Intel Xeon).", "r²SCAN relaxation of the stack in our DFT code, 10 runs (230 atoms): 203 to 537 s each on 16 vCPUs (Intel Xeon)."]}